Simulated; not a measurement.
{"formula": "MnAl2O4", "space_group": "Imma", "property": "electric field gradients and quadrupole couplings", "method": {"name": "r²SCAN+U (U = 1.7 eV on Mn)", "program": "dft", "known_error": "In our tests on 74 crystals, none a known magnet or with a U, 83 quadrupole couplings lay typically 10% from the measured ones, but small ones can be far off, and in four salts with nearly degenerate d orbitals Fe's Mössbauer splittings were mostly 1.6 to 3 times too large."}, "notes": ["The gradients are for atoms at rest. Vzz is the tensor's principal value of largest size. A coupling is the size of eQVzz/h, for the isotope's tabulated quadrupole moment Q (Stone, IAEA, INDC(NDS)-0833, 2021). A site's number counts its element's sites in the structure's order.", "The gradients are those of the magnetic state, whose order, uneven filling of the orbitals or slight distortion can give a site a gradient or an asymmetry that the structure's symmetry forbids. Where it makes a site's atoms differ, the largest is given. An NQR line leaves out the hyperfine field of that order, which would split it.", "The remaining notes are on the crystal's structure and ground state.", "In our tests on oxides of divalent Mn or Ni, the gap in r²SCAN with a U was mostly too narrow, by up to 1.8 eV.", "r²SCAN+U can choose the wrong magnetic order, or give one to a crystal that really has none."], "caution": "Some of these results are doubtful; see the notes after them.", "values": {"sites": {"Mn": {"Vzz_1e21_V_per_m2": -2.78, "asymmetry": 0.59, "isotope": "55Mn", "quadrupole_coupling_size_MHz": 22.2, "highest_NQR_line_MHz": 6.29}, "Al1": {"Vzz_1e21_V_per_m2": -2.11, "asymmetry": 0.02, "Vzz_axis": "at 14° to its shortest bond (to O)", "isotope": "27Al", "quadrupole_coupling_size_MHz": 7.5, "highest_NQR_line_MHz": 2.25}, "Al2": {"Vzz_1e21_V_per_m2": -0.65, "asymmetry": 0.79, "Vzz_axis": "along c", "isotope": "27Al", "quadrupole_coupling_size_MHz": 2.3, "highest_NQR_line_MHz": 0.63}, "O1": {"Vzz_1e21_V_per_m2": 5.3, "asymmetry": 0.41, "isotope": "17O", "quadrupole_coupling_size_MHz": 3.28, "highest_NQR_line_MHz": 0.953}, "O2": {"Vzz_1e21_V_per_m2": -4.98, "asymmetry": 0.88, "isotope": "17O", "quadrupole_coupling_size_MHz": 3.08, "highest_NQR_line_MHz": 0.83}}}, "structure": {"cell": {"a": 5.682, "b": 5.88, "c": 8.263}, "sites": [["Mn", "4c", 0.25, 0.25, 0.25], ["Al", "4a", 0, 0, 0], ["Al", "4e", 0, 0.25, 0.6381], ["O", "8h", 0, 0.0119, 0.7714], ["O", "8i", 0.236, 0.25, 0.9915]], "relaxed_in": "r²SCAN+U (U = 1.7 eV on Mn)", "starting_structure": "a guess, made by putting other elements into another crystal's structure, and relaxing or resizing it with learned potentials"}, "ground_state": {"method": "r²SCAN+U", "program": "dft", "energy_above_hull_meV_per_atom": 125, "magnetic_order": "antiferromagnetic"}, "notes_on_the_results": {"notes": ["By Löwdin's projections, Al1's p orbital along the axis of Vzz holds 0.44 electrons, and the two across it 0.43 each on average; Al2's p orbital along the axis of Vzz holds 0.41 electrons, and the two across it 0.39 each on average. These counts move charge from anions to cations, so they compare only between sites with like neighbours, and to about 0.03 electron. In our tests an imbalance of under 0.2 electron followed the gradient poorly.", "Where the asymmetry is near 1, Vzz's sign and axis say little.", "The remaining notes are on the crystal's structure and ground state.", "The crystal lies 125 meV per atom above another structure of this formula, one from the Materials Project in space group Fd-3m."]}, "run_times": {"this_property": ["r²SCAN+U single point with electric field gradients (28 atoms, 150 k-points, spin-polarised): 34 s on 16 vCPUs (AMD EPYC).", "r²SCAN+U single point (28 atoms, 150 k-points, spin-polarised): 37 s on 16 vCPUs (AMD EPYC).", "Together these used 19 vCPU-minutes."]}}